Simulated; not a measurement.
{"formula": "La3AgSiS7", "space_group": "P6_3", "property": "elastic stiffness", "method": {"name": "r²SCAN, from the stresses under strains of about 1% with the atoms relaxed, at 0 K", "program": "dft", "known_error": "In our tests of r²SCAN on semiconductors and insulators without moments, the bulk modulus was typically 6% from the measured one (167 crystals), and the shear modulus 4%, mostly too high (57)."}, "notes": ["The constants are the independent ones, in Voigt's notation, with x along a and y in the plane of a and b.", "The first three moduli are a polycrystal's, as Hill's means of Reuss's and Voigt's bounds, and they give the sound speeds and the Debye temperature. The hydrostatic bulk modulus is a single crystal's, in the limit of zero pressure. The minimum conductivity is Cahill's estimate of what vibrations alone would carry in the same solid fully disordered, at high temperature, and isn't the crystal's.", "An elastically stable crystal can still have unstable vibrations.", "The remaining notes are on the crystal's structure and ground state.", "r²SCAN puts Cu's and Ag's filled d levels too high, so such a compound's gap is typically 0.6 to 1.1 eV too narrow, and can close."], "values": {"bulk_modulus_GPa": 66.5, "shear_modulus_GPa": 33.9, "young_modulus_GPa": 87.0, "poisson_ratio": 0.28, "elastically_stable": true, "elastic_constants_GPa": {"C11": 109, "C12": 38.1, "C13": 47.1, "C33": 117, "C44": 33.3}, "density_g_per_cm3": 4.65, "hydrostatic_bulk_modulus_GPa": 66.4, "bulk_modulus_bounds_GPa": [66.4, 66.7], "shear_modulus_bounds_GPa": [33.9, 34.0], "universal_anisotropy_index": 0.02, "bulk_over_shear_modulus": 1.96, "young_moduli_along_x_y_z_GPa": [86.3, 86.3, 86.7], "linear_compressibilities_along_x_y_z_per_TPa": [5.45, 5.45, 4.16], "longitudinal_sound_speed_km_per_s": 4.9, "transverse_sound_speed_km_per_s": 2.7, "mean_sound_speed_km_per_s": 3.01, "debye_temperature_K": 315, "minimum_lattice_thermal_conductivity_W_per_m_K": 0.71}, "structure": {"cell": {"a": 10.497, "c": 5.817}, "sites": [["Ag", "2a", 0, 0, 0], ["La", "6c", 0.121, 0.3596, 0.0363], ["Si", "2b", "1/3", "2/3", 0.6251], ["S", "2b", "1/3", "2/3", 0.2638], ["S", "6c", 0.0868, 0.2637, 0.5243], ["S", "6c", 0.1194, 0.5935, 0.7659]], "relaxed_in": "r²SCAN", "starting_structure": "a measured one from the Crystallography Open Database"}, "ground_state": {"method": "r²SCAN", "program": "dft", "energy_above_hull_meV_per_atom": 0, "magnetic_order": "none"}, "run_times": {"this_property": ["r²SCAN relaxation in a fixed cell for the elastic constants, 5 runs (24 atoms, 45 k-points): from 26 s (3 steps) to 2.2 min (5 steps) on 16 vCPUs (AMD EPYC), summing to 5.0 min."]}}